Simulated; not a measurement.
{"formula": "Sr3Lu4O9", "space_group": "R3", "property": "Seebeck coefficient against doping and temperature", "of": {"carriers": "holes"}, "method": {"name": "Boltzmann equation at a constant relaxation time, on HSE06's bands with spin–orbit coupling, as our own script fitted them to its levels and r²SCAN's", "program": "The DFT code and BoltzTraP2 26.3.1", "known_error": "In our only tests with gaps over 1 eV in r²SCAN, on three oxides and TiCoSb, whose gaps reach 2.2 eV, it fell short of all 14 measured coefficients, typically by a third."}, "notes": ["BoltzTraP2 interpolated the bands from 124 k-points that symmetry leaves distinct, and misses further points near the edges by about 1 meV.", "Each mass is that of one parabolic band with as many holes and the same conductivity or Seebeck coefficient.", "The values without an axis are for grains of all orientations side by side.", "While one sign of carrier conducts, the coefficient depends on how the relaxation time changes with energy, and not on its length. The second set of values has scattering in proportion to the density of states, which in doped crystals missed measurements by more, nearly always falling short, and sometimes had the wrong sign.", "Doping only moves the Fermi level in the static crystal's bands, which is crude at 10²¹ per cm³. Phonon drag and polarons are left out, and whether the crystal can be so doped or so heated isn't calculated.", "The remaining notes are on the crystal's structure and ground state.", "The gap in r²SCAN is typically 20 to 30% too narrow, by our tests."], "caution": "Some of these results are doubtful; see the notes after them.", "values": {"net_doping_per_cm3": [1e+18, 1e+19, 1e+20, 1e+21], "seebeck_coefficient_microvolt_per_K": {"300 K": [675, 478, 288, 128], "600 K": [775, 577, 380, 188], "900 K": [816, 617, 419, 222]}, "seebeck_coefficient_with_scattering_by_density_of_states_microvolt_per_K": {"300 K": [569, 371, 180, 44], "600 K": [693, 495, 298, 117], "900 K": [755, 557, 359, 167]}, "seebeck_coefficient_by_axis_microvolt_per_K": {"a": {"300 K": [734, 536, 341, 157], "600 K": [802, 603, 405, 207], "900 K": [830, 632, 433, 234]}, "c": {"300 K": [646, 449, 259, 104], "600 K": [753, 555, 358, 169], "900 K": [801, 603, 405, 209]}}, "conductivity_over_relaxation_time_1e18_per_ohm_m_s": {"300 K": [0.011, 0.11, 1.0, 7.6], "600 K": [0.0058, 0.058, 0.57, 5.0], "900 K": [0.0039, 0.039, 0.39, 3.5]}, "conductivity_over_relaxation_time_by_axis_1e18_per_ohm_m_s": {"a": {"300 K": [0.0053, 0.053, 0.53, 5.2], "600 K": [0.004, 0.04, 0.4, 3.7], "900 K": [0.0029, 0.029, 0.29, 2.7]}, "c": {"300 K": [0.022, 0.21, 2.0, 12], "600 K": [0.0095, 0.094, 0.92, 7.5], "900 K": [0.0058, 0.058, 0.57, 5.0]}}, "fermi_level_below_the_valence_band_top_eV": {"300 K": [-0.14, -0.08, -0.02, 0.06], "600 K": [-0.36, -0.24, -0.12, 0.01], "900 K": [-0.6, -0.42, -0.24, -0.05]}, "conductivity_mass_in_electron_masses": {"300 K": [2.6, 2.6, 2.8, 3.7], "600 K": [4.8, 4.8, 4.9, 5.7], "900 K": [7.2, 7.2, 7.3, 8.0]}, "seebeck_mass_in_electron_masses": {"300 K": [4.1, 4.1, 4.3, 4.9], "600 K": [4.4, 4.4, 4.4, 4.3], "900 K": [4.0, 4.0, 4.0, 3.9]}, "highest_power_factor_over_relaxation_time_1e10_W_per_m_K2_s": {"300 K": 13, "600 K": 18, "900 K": 17}, "doping_at_that_power_factor_per_cm3": {"300 K": 6e+20, "600 K": 1e+21, "900 K": 1e+21}, "seebeck_coefficient_at_that_power_factor_microvolt_per_K": {"300 K": 157, "600 K": 188, "900 K": 222}, "gap_of_these_bands_eV": 4.93}, "structure": {"cell": {"a": 5.862, "c": 24.71}, "sites": [["Sr", "3a", 0, 0, 0], ["Sr", "3a", 0, 0, 0.1704], ["Sr", "3a", 0, 0, 0.568], ["Lu", "3a", 0, 0, 0.3047], ["Lu", "3a", 0, 0, 0.4296], ["Lu", "3a", 0, 0, 0.743], ["Lu", "3a", 0, 0, 0.8685], ["O", "9b", 0.0218, 0.6133, 0.0351], ["O", "9b", 0.0821, 0.3449, 0.4775], ["O", "9b", 0.0875, 0.7491, 0.9188]], "relaxed_in": "r²SCAN", "starting_structure": "a guess, made by putting other elements into another crystal's structure, and relaxing or resizing it with learned potentials"}, "ground_state": {"method": "r²SCAN", "program": "dft", "energy_above_hull_meV_per_atom": 53, "magnetic_order": "none"}, "notes_on_the_results": {"notes": ["The bands are r²SCAN's, corrected by a fit to HSE06's own levels at 47 k-points. Near the edges the fit misses a point that is left out of it by about 18 meV, on average.", "The bands have a gap of 4.93 eV, against a gap of 3.62 eV in r²SCAN with spin–orbit coupling.", "Within 0.3 eV of their top, the valence bands have maxima at Γ (one valley), at the zone-boundary point k = (0, 0.5, 1) (3 valleys, 0.13 eV lower), at Γ (one valley, 0.14 eV lower) and at the zone-boundary point k = (0, 0, 1.5) (one valley, in one spin–orbit branch, 0.23 eV lower). Here k is in the reciprocal axes of the conventional cell. Near the valence band's top the fit misses one of HSE06's own levels by 82 meV, so a valley there may be only the fit's, and the holes' masses and coefficients may be well off. Valleys with a barrier of under 15 meV between them count as one. Where the coupling parts the spins, a valley that is named for a point may lie beside it.", "The highest power factor is sought among the dopings of 10¹⁷ to 10²¹ per cm³ that give the coefficient the carriers' own sign, and leave the Fermi level within 0.5 eV of the gap. At 600 and 900 K it is still rising at one of those limits."]}, "run_times": {"this_property": ["r²SCAN+SOC single point with band energies, 5 runs (16 atoms, 49 k-points): from 17 s (bands at 5 k-points) to 56 s (bands at 52 k-points) on 16 vCPUs (AMD EPYC), summing to 2.9 min.", "Gaussian-process model of a hybrid's correction to the bands, 4 runs: 1 to 2 s each on 4 vCPUs (AMD EPYC), summing to 5 s.", "HSE06+SOC single point with band energies, 6 runs (16 atoms, 25 k-points, light settings): from 2.2 min to 3.6 min (both of those: bands at 6 k-points) on 32 vCPUs, summing to 16 min.", "BoltzTraP2, band interpolation and Boltzmann transport (16 atoms, 42 bands, 124 irreducible k-points): 11 s on 4 vCPUs (AMD EPYC).", "BoltzTraP2, band interpolation and search for valleys (16 atoms, 42 bands, 124 irreducible k-points): 2 s on 4 vCPUs (AMD EPYC).", "Together these used 9.5 vCPU-hours."]}}